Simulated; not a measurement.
{"formula": "Cu4ZnSn", "space_group": "F-43m", "property": "relaxed structure and formation energy", "method": {"name": "r²SCAN", "program": "dft", "known_error": "On alloys and other crystals with few anions or none in our tests, it missed measured formation enthalpies by 0.05 eV per atom and volumes by 1.5% on average. Its competing phases and elements may have used any of our builds. Put on one zero, their energies agreed within 0.13 meV per atom in nine of ten, but about one magnetic run in fifty ended in another state."}, "notes": ["A learned potential took the relaxation's first steps, and DFT finished it. No distortion of lower symmetry was looked for, except any that an order of spins or orbitals brings, so the crystal may be unstable against one.", "The values with spin–orbit coupling rest on a further run, with no atom moved. All the others leave it out.", "The hull is built from a list of measured and predicted phases of these elements, in the same method. Most of those were relaxed by a learned potential and then loosely by DFT, which in a few left the potential's cell as it was.", "In our tests the cohesive energies of 22 transition metals missed by 0.4 eV per atom on average, and a compound carries its elements' errors in proportion.", "The states at the Fermi level are averaged over about 0.1 eV.", "The formation energy is relative to fcc Cu, hcp Zn and grey Sn.", "Our list of phases has no other structure of this formula, so none was compared.", "r²SCAN puts grey tin, the reference for Sn, about 0.1 eV per atom too far below white tin, the metal (against the real difference in Mehl et al., arXiv:2010.07168). So a metal's formation energy can be about 0.1 eV too high for each Sn atom, as our fit to measured intermetallics also finds, with a wide scatter. That changes its energy above the hull only where elemental Sn is a competing phase."], "values": {"formation_energy_eV_per_atom": 0.026, "energy_above_hull_meV_per_atom": 77, "cohesive_energy_eV_per_atom": 3.36, "band_gap_eV": 0.0, "states_at_fermi_level_per_eV_per_atom": 0.2, "unenhanced_sommerfeld_coefficient_mJ_per_K2_per_mol_of_atoms": 0.47, "density_g_per_cm3": 8.82, "volume_Å3_per_atom": 13.75, "magnetic_order": "none", "formation_energy_with_spin_orbit_eV_per_atom": 0.028, "band_gap_with_spin_orbit_eV": 0.0, "states_at_fermi_level_with_spin_orbit_per_eV_per_atom": 0.2, "dimensions_of_bonding": 3, "is_polar": false, "nearest_neighbours_Å": {"Cu–Cu": 2.43, "Cu–Zn": 2.86, "Cu–Sn": 2.87}, "neighbours": {"Cu": "6 Cu (3 at 2.43 and 3 at 2.45 Å), 3 Zn at 2.86 Å and 3 Sn at 2.87 Å [icosahedron]", "Zn": "12 Cu at 2.86 Å and 4 Sn at 2.99 Å", "Sn": "12 Cu at 2.87 Å and 4 Zn at 2.99 Å"}, "lowest_mixture_of_other_formulas": [{"formula": "Cu3Zn", "space_group": "Pm-3m", "share_of_atoms": 0.667, "formation_energy_eV_per_atom": -0.076, "structure_is_by_analogy": true}, {"formula": "Cu", "share_of_atoms": 0.167}, {"formula": "Sn", "share_of_atoms": 0.167}], "energy_above_that_mixture_meV_per_atom": 77}, "structure": {"cell": {"a": 6.911}, "sites": [["Cu", "16e", 0.6255, 0.6255, 0.6255], ["Zn", "4a", 0, 0, 0], ["Sn", "4c", 0.25, 0.25, 0.25]], "relaxed_in": "r²SCAN", "before_relaxation": {"source": "a calculated one from the Alexandria database", "space_group": "R3m", "cell": {"a": 4.992, "c": 11.991}, "sites": [["Cu", "3a", 0, 0, 0], ["Cu", "9b", 0.166, 0.834, 0.8338], ["Zn", "3a", 0, 0, 0.6285], ["Sn", "3a", 0, 0, 0.3757]]}}, "notes_on_the_results": {"notes": ["The crystal's relaxation began in space group R3m with 6 atoms in the primitive cell, and ended within 0.03 Å of the higher symmetry of space group F-43m.", "The relaxed crystal is itself among the listed phases, one built by analogy with a form of MgCu₄Sn.", "No lower state came from starting with parallel spins.", "Its electrons could fill whole bands, but these overlap the next by at least 1.70 eV."]}, "run_times": {"relaxation_and_ground_state": ["The learned potential PET-MAD, first guess at the structure, which DFT may not use (6 atoms): 14 s on 4 vCPUs (AMD EPYC).", "r²SCAN single point, 4 runs (6 atoms): from 7 s (7×7×7 k-mesh, light settings) to 13 s (7×7×7 k-mesh, spin-polarised, light settings) on 4 vCPUs (AMD EPYC), summing to 42 s.", "r²SCAN relaxation (6 atoms, 8×8×8 k-mesh, 6 steps): 20 s on 4 vCPUs (AMD EPYC).", "r²SCAN relaxation (6 atoms, 10×10×10 k-mesh, 6 steps): 13 s on 16 vCPUs (AMD EPYC).", "r²SCAN single point with band energies (6 atoms, 8×8×8 k-mesh, bands at 288 k-points): 25 s on 4 vCPUs (AMD EPYC).", "r²SCAN single point with density of states (6 atoms, 6×6×6 k-mesh, 12×12×12 k-mesh for the density of states): 15 s on 4 vCPUs (AMD EPYC).", "r²SCAN+SOC single point with density of states (6 atoms, 6×6×6 k-mesh, 12×12×12 k-mesh for the density of states): 19 s on 16 vCPUs (AMD EPYC).", "Together these used 16 vCPU-minutes."]}}